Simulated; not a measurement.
{"formula": "BaZnSnS4", "space_group": "Fdd2", "property": "large polarons", "method": {"name": "r²SCAN+rVV10, by Fröhlich's model and Feynman's solution of it, from the band masses, the Born charges and the vibrations at Γ, with the response to a field in r²SCAN", "program": "dft", "known_error": "In our tests on six simple semiconductors and halides, the electrons' coupling lay within 20% of the value that follows from measurements in five (listed by Devreese, arXiv:cond-mat/0004497) and was half of it in CuCl (whose measured phonon we took from memory), and holes, edges of d or f bands and compounds of Pb, Bi or Po weren't tested."}, "notes": ["Spin–orbit coupling is left out. Where an edge is made of the levels of Sn, other than s levels, it can change that carrier's mass severalfold, and the other values change with the mass.", "Masses are in electron masses, at the polar phonons' energy from each band edge, and α is the Fröhlich coupling. The model leaves out short-range forces, which can trap a carrier whatever its α.", "The remaining notes are on the crystal's structure and ground state.", "The gap in r²SCAN+rVV10 is typically 20 to 30% too narrow, by our tests."], "values": {"electron_frohlich_coupling": 1.25, "electron_polaron_binding_meV": 40, "electron_polaron_mass_m_e": 0.57, "hole_frohlich_coupling": 2.33, "hole_polaron_binding_meV": 76, "hole_polaron_mass_m_e": 2.5, "mean_longitudinal_polar_phonon_meV": 31}, "structure": {"cell": {"a": 21.391, "b": 21.868, "c": 12.689}, "sites": [["Ba", "8a", 0, 0, 0.0034], ["Ba", "8a", 0, 0, 0.5], ["Ba", "16b", 0.001, 0.2482, 0.0019], ["Zn", "16b", 0.0723, 0.1253, 0.2143], ["Zn", "16b", 0.1115, 0.1246, 0.7501], ["Sn", "16b", 0.0701, 0.375, 0.2917], ["Sn", "16b", 0.1132, 0.3757, 0.752], ["S", "16b", 0.0277, 0.3759, 0.6327], ["S", "16b", 0.0327, 0.124, 0.8718], ["S", "16b", 0.0457, 0.1261, 0.3886], ["S", "16b", 0.0482, 0.3742, 0.1083], ["S", "16b", 0.1248, 0.4573, 0.3776], ["S", "16b", 0.1263, 0.4569, 0.8791], ["S", "16b", 0.125, 0.0431, 0.1294], ["S", "16b", 0.1245, 0.0432, 0.6266]], "relaxed_in": "r²SCAN+rVV10", "starting_structure": "a measured one from the Crystallography Open Database"}, "ground_state": {"method": "r²SCAN+rVV10", "program": "dft", "energy_above_hull_meV_per_atom": 10, "magnetic_order": "none"}, "notes_on_the_results": {"notes": ["ε∞ is 4.92 and ε₀ is 8.53, and 1/ε∞ − 1/ε₀, as a mean over directions, is 0.0862. The longitudinal polar modes that screen most lie between 15 and 48 meV. One mean stands for them only roughly.", "Electrons, at Γ: the conductivity mass is 0.45, and α uses ⟨√m⟩² = 0.46. Summed over the polar modes, α is 1.25, and with a mean phonon of 31 meV the length √(ħ/2mω) is 16.3 Å. The polaron is bound by 39.8 meV, and its mass is 0.57.", "Holes, at Γ: the conductivity mass is 1.2, and α uses ⟨√m⟩² = 1.6. Summed over the polar modes, α is 2.33, and with a mean phonon of 32 meV the length √(ħ/2mω) is 8.6 Å. The polaron is bound by 76.3 meV, and its mass is 2.5. With the band's anisotropy, the coupling adds to the polaron's mass, to first order, as α = 3.42 would in a round band. By direction and band, the masses run from about 0.35 to 8.2 or more, so one mass stands for them only roughly. The band is no ellipsoid, and by a rough estimate its warping could change the polaron's mass by a tenth to a fifth.", "Each band within 0.12 eV of an edge is calculated out to 0.4 Å⁻¹ from it, and interpolated smoothly between the calculated directions. The conductivity mass is from the carriers' mean squared speed in those bands, by Boltzmann's weights. Their kT is set to two fifths of the phonons' energy, so that a parabolic band's current would be carried at that energy.", "For the coupling and the range of masses, a band is taken as a parabola in each direction, which understates α and the polaron's mass where it flattens further out. Where it doesn't reach the phonons' energy, the parabola is fitted where it comes nearest to that, and is rough. In the coupling, a split-off band counts by its Boltzmann factor at 300 K, or is left out if it's over 0.04 eV away and flat in some direction. A polaron's mass is the conductivity mass times the factor that Feynman's whole solution gives for the ellipsoid that best fits its band."]}, "run_times": {"this_property": ["r²SCAN+rVV10 finite-difference Γ-point phonons with their ground state (56 atoms, 16 k-points): 45 min on 16 vCPUs (Intel Xeon).", "r²SCAN DFPT permittivity and Born charges with their ground state (56 atoms, 16 k-points, further k-points of its own for the field's response): 2.2 min on 16 vCPUs (Intel Xeon).", "r²SCAN+rVV10 single point with band energies (56 atoms, 2×2×2 k-mesh, bands at 56 k-points): 4.4 min on 16 vCPUs (Intel Xeon).", "r²SCAN+rVV10 single point with band energies (56 atoms, 2×2×2 k-mesh, bands at 169 k-points): 6.7 min on 16 vCPUs (Intel Xeon).", "Together these used 16 vCPU-hours."]}}